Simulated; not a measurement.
{"material": "amorphous Al₀.₇Hf₀.₃O₁N₀.₄₃ on 4H-SiC", "family": "amorphous insulators on GaN and silicon carbide", "design": {"channel": "4H-SiC", "host": "Al", "guest": "Hf", "share": 0.3, "nitrogen": 0.3}, "what": "one cell of amorphous Al₀.₇Hf₀.₃O₁N₀.₄₃", "formula": "Al35Hf15N21O51", "method": "Quenched from the melt with the learned potential PET-MAD, which also gave the vibrations, and relaxed with its cell in r²SCAN (our DFT code). The gap with vibrations is from one snapshot, so its difference from the gap at rest is noisy. A gap is at Γ. It passes over one filled level for every 20 anions, and up to as many empty ones that are spread over fewer than ten atoms. Our DFT code is version 0.2.0, and VASP is version 6.6.1, in our patched build r10. PET-MAD gives forces in two ways, as the gradient of its energy and by a quicker direct prediction, which needn't agree with it. This cell was quenched with the gradient, and the glasses in the method's own check against measurements with the direct forces. The optical permittivity is from r²SCAN in VASP.", "check_against_measurements": {"summary": "Barriers for holes were compared with 18 photoemission values from three groups, mostly of simple oxides on GaN. A change of insulator within one group's values was 0.63 eV off, against 1.03 eV for predicting no change, but among the metal oxides alone it was hardly better than predicting no change. Barriers for electrons failed the same check (1.6 eV off, no better than no change), and oxynitrides, the interface's own dipole and the other properties are unchecked.", "properties": {"barrier for holes": {"bar": "missed, with an error in a change of 0.63 eV, where 0.5 was allowed and predicting no change gives 1.03", "least_change_taken_as_resolved": "0.65 eV"}}, "failed": {"barrier for electrons": "an error in a change of 1.63 eV, against a bar of 0.50 and 1.60 for predicting no change"}}, "known_limit": "Against 12 measured cases on GaN and SiC, ten of this method's conduction edges were within about 0.8 eV, as often high as low. MgO's was about 3 eV too low, and that of an oxide of Al and Ti 1.5 eV too high. So a change in the barrier for electrons between insulators was no better than predicting none.", "caveats": ["By our own rule, a cell is partly crystallised if its cations' strongest Bragg peak is over half a perfect crystal's. Glassy ones have 0.15 to 0.4 of it, and some lie between.", "The hybrid's gaps of these glasses can miss those of real films by about 2 eV either way. Silica's is 9.9 eV against a measured 8.9 (Afanas'ev and Stesmans, 2000), and MgO's barriers on GaN are 2.3 eV for holes and 0.1 for electrons, against a measured 1.2 and 2.8 (Supardan and colleagues, 2019)."], "quench_ps": 13.8, "partly_crystallised": false, "density_g_cm3": 5.359, "optical_permittivity_zz": 3.827, "gap_ev": {"r2scan": 3.26, "hse06": 4.137, "dielectric_dependent_pbe0": 4.976, "dielectric_dependent_pbe0_with_vibrations": 5.066}, "cations": {"Al": {"anions_around": 4.257, "median_bond_angstrom": 1.83}, "Hf": {"anions_around": 5.867, "median_bond_angstrom": 2.118}}, "largest_force_left_ev_angstrom": 0.154, "structure_from_learned_potential": {"lattice_angstrom": [[11.469, 0.0, 0.0], [0.0, 11.469, 0.0], [0.0, 0.0, 11.469]], "sites_fractional": [["Al", 0.1753, 0.0906, 0.8309], ["O", 0.4765, 0.9627, 0.2853], ["O", 0.5408, 0.1848, 0.0415], ["O", 0.2462, 0.8422, 0.6452], ["Al", 0.5011, 0.417, 0.5802], ["Al", 0.1751, 0.5725, 0.2618], ["O", 0.921, 0.2135, 0.7699], ["Hf", 0.6273, 0.7203, 0.346], ["Al", 0.5722, 0.9413, 0.1668], ["Al", 0.5301, 0.13, 0.6624], ["Hf", 0.6304, 0.4061, 0.2861], ["O", 0.0744, 0.8167, 0.5028], ["N", 0.9036, 0.8521, 0.3409], ["O", 0.9669, 0.5068, 0.7854], ["O", 0.2571, 0.6406, 0.8374], ["Al", 0.2258, 0.8373, 0.4874], ["Al", 0.7833, 0.8822, 0.7586], ["N", 0.0729, 0.4019, 0.5975], ["Al", 0.8627, 0.2736, 0.4347], ["Al", 0.9758, 0.5397, 0.6142], ["N", 0.0557, 0.1248, 0.9523], ["Hf", 0.4398, 0.691, 0.1456], ["N", 0.4257, 0.0074, 0.6314], ["N", 0.4297, 0.6114, 0.9835], ["N", 0.3452, 0.841, 0.1358], ["O", 0.5219, 0.1203, 0.4506], ["O", 0.0891, 0.6387, 0.6652], ["Hf", 0.0096, 0.2841, 0.1842], ["O", 0.6709, 0.9462, 0.418], ["N", 0.8091, 0.5594, 0.6346], ["Hf", 0.6576, 0.0761, 0.961], ["O", 0.7281, 0.7381, 0.7945], ["O", 0.2835, 0.6048, 0.1606], ["Al", 0.6696, 0.0946, 0.459], ["O", 0.7016, 0.3119, 0.71], ["O", 0.4848, 0.2817, 0.2619], ["O", 0.4955, 0.3749, 0.8647], ["O", 0.338, 0.0999, 0.1602], ["O", 0.7472, 0.7162, 0.4842], ["Al", 0.4009, 0.6928, 0.8469], ["Hf", 0.8453, 0.611, 0.8445], ["O", 0.1104, 0.7196, 0.2672], ["N", 0.9245, 0.1235, 0.1986], ["Hf", 0.1432, 0.5041, 0.7848], ["Al", 0.405, 0.6394, 0.4444], ["Al", 0.4815, 0.4538, 0.0011], ["Hf", 0.6319, 0.707, 0.6409], ["Al", 0.3825, 0.875, 0.713], ["Al", 0.4276, 0.2247, 0.1291], ["Hf", 0.9693, 0.9571, 0.2048], ["N", 0.1711, 0.1452, 0.6644], ["O", 0.7768, 0.3986, 0.4308], ["O", 0.9691, 0.755, 0.8349], ["O", 0.2814, 0.7162, 0.4164], ["Al", 0.0088, 0.7334, 0.3862], ["O", 0.3035, 0.2344, 0.4608], ["N", 0.1649, 0.2411, 0.1301], ["Al", 0.801, 0.1967, 0.6784], ["Al", 0.7723, 0.1523, 0.2149], ["O", 0.9578, 0.8926, 0.0374], ["O", 0.2865, 0.421, 0.7154], ["O", 0.9027, 0.8774, 0.648], ["O", 0.3846, 0.5062, 0.5206], ["Al", 0.0027, 0.7564, 0.9833], ["Al", 0.7123, 0.4627, 0.7162], ["O", 0.2579, 0.0207, 0.9583], ["Al", 0.3747, 0.9304, 0.9967], ["Al", 0.1881, 0.8089, 0.1608], ["N", 0.7395, 0.2377, 0.9431], ["O", 0.7641, 0.1679, 0.3719], ["O", 0.5832, 0.5229, 0.6519], ["O", 0.6873, 0.1133, 0.6084], ["Hf", 0.7576, 0.3845, 0.0245], ["O", 0.5965, 0.4559, 0.1103], ["Hf", 0.8163, 0.8752, 0.4937], ["O", 0.7447, 0.3064, 0.1993], ["Al", 0.2794, 0.0969, 0.5555], ["Al", 0.3784, 0.3088, 0.7735], ["N", 0.725, 0.485, 0.8777], ["Hf", 0.0681, 0.8145, 0.6924], ["Hf", 0.4735, 0.9377, 0.4633], ["O", 0.3752, 0.8476, 0.8662], ["O", 0.5968, 0.7866, 0.1873], ["Al", 0.0447, 0.2523, 0.6708], ["O", 0.3713, 0.3592, 0.06], ["Al", 0.0312, 0.4605, 0.3749], ["Al", 0.9708, 0.2575, 0.9077], ["O", 0.9045, 0.2108, 0.5646], ["Al", 0.6189, 0.2817, 0.8424], ["N", 0.0488, 0.4829, 0.2138], ["Al", 0.8019, 0.5515, 0.4645], ["O", 0.4827, 0.6145, 0.3052], ["N", 0.516, 0.7554, 0.4848], ["N", 0.2948, 0.9729, 0.4291], ["O", 0.0951, 0.3256, 0.8308], ["Al", 0.2477, 0.6148, 0.9977], ["O", 0.7045, 0.5673, 0.3304], ["O", 0.6947, 0.0351, 0.1525], ["Al", 0.3158, 0.9813, 0.2572], ["O", 0.682, 0.8774, 0.637], ["O", 0.9251, 0.6239, 0.013], ["O", 0.571, 0.1343, 0.8119], ["N", 0.1524, 0.4931, 0.9732], ["Hf", 0.2112, 0.3215, 0.9842], ["N", 0.1477, 0.9629, 0.196], ["O", 0.296, 0.2189, 0.8657], ["N", 0.9376, 0.362, 0.0312], ["Al", 0.1786, 0.0855, 0.0809], ["O", 0.4712, 0.736, 0.7159], ["O", 0.5274, 0.9508, 0.0193], ["Al", 0.9615, 0.9981, 0.9079], ["O", 0.1886, 0.4833, 0.393], ["O", 0.9907, 0.3118, 0.3635], ["O", 0.5494, 0.3678, 0.4422], ["Al", 0.0152, 0.5023, 0.06], ["O", 0.1469, 0.7378, 0.0292], ["Hf", 0.2405, 0.3895, 0.5387], ["Al", 0.4507, 0.2496, 0.4093], ["N", 0.8022, 0.9929, 0.8681], ["O", 0.0808, 0.9519, 0.8072], ["N", 0.4605, 0.2751, 0.6427], ["N", 0.9594, 0.5864, 0.4453]]}, "structure_after_r2scan": {"lattice_angstrom": [[11.131, 0.117, 0.148], [0.117, 11.019, 0.354], [0.148, 0.354, 11.969]], "sites_fractional": [["Al", 0.1808, 0.1506, 0.837], ["O", 0.4222, 0.9243, 0.2887], ["O", 0.5913, 0.2309, 0.0473], ["O", 0.2258, 0.8605, 0.6413], ["Al", 0.5065, 0.4192, 0.5636], ["Al", 0.1949, 0.5468, 0.2576], ["O", 0.9404, 0.2175, 0.7636], ["Hf", 0.6831, 0.7751, 0.3282], ["Al", 0.5167, 0.9628, 0.1649], ["Al", 0.5218, 0.1403, 0.6717], ["Hf", 0.5912, 0.4482, 0.2767], ["O", 0.0484, 0.8219, 0.4687], ["N", 0.8845, 0.8168, 0.311], ["O", 0.9473, 0.4488, 0.8431], ["O", 0.2291, 0.6739, 0.8362], ["Al", 0.1963, 0.8629, 0.492], ["Al", 0.7895, 0.8721, 0.7446], ["N", 0.0642, 0.3859, 0.572], ["Al", 0.859, 0.259, 0.4583], ["Al", 0.9852, 0.5374, 0.593], ["N", 0.0319, 0.1197, 0.9551], ["Hf", 0.4581, 0.6752, 0.1331], ["N", 0.4231, 0.0182, 0.6169], ["N", 0.4239, 0.6212, 0.9626], ["N", 0.3546, 0.8266, 0.0975], ["O", 0.521, 0.0997, 0.4207], ["O", 0.0847, 0.6153, 0.672], ["Hf", 0.0108, 0.2677, 0.1982], ["O", 0.7139, 0.9383, 0.4153], ["N", 0.8356, 0.5628, 0.6679], ["Hf", 0.66, 0.0903, 0.9412], ["O", 0.7141, 0.7354, 0.7899], ["O", 0.2942, 0.5902, 0.1486], ["Al", 0.6652, 0.0739, 0.4762], ["O", 0.7233, 0.3084, 0.7089], ["O", 0.4673, 0.3058, 0.258], ["O", 0.5021, 0.3983, 0.8422], ["O", 0.391, 0.0976, 0.1663], ["O", 0.7722, 0.7015, 0.4886], ["Al", 0.3905, 0.7029, 0.8328], ["Hf", 0.822, 0.5823, 0.842], ["O", 0.147, 0.7064, 0.2735], ["N", 0.8992, 0.1128, 0.2099], ["Hf", 0.1209, 0.4967, 0.8129], ["Al", 0.4212, 0.6511, 0.4367], ["Al", 0.5129, 0.4769, 0.9723], ["Hf", 0.6356, 0.7054, 0.6262], ["Al", 0.372, 0.8868, 0.6985], ["Al", 0.4576, 0.2396, 0.1286], ["Hf", 0.9498, 0.9454, 0.189], ["N", 0.1825, 0.1608, 0.6726], ["O", 0.7948, 0.4055, 0.4899], ["O", 0.965, 0.7029, 0.8564], ["O", 0.3138, 0.767, 0.4524], ["Al", 0.0176, 0.72, 0.3592], ["O", 0.3113, 0.2435, 0.4648], ["N", 0.1715, 0.2153, 0.1327], ["Al", 0.8047, 0.1567, 0.7085], ["Al", 0.7429, 0.1511, 0.248], ["O", 0.9174, 0.8888, 0.0299], ["O", 0.2699, 0.4362, 0.7264], ["O", 0.9278, 0.8495, 0.6598], ["O", 0.3871, 0.5203, 0.5262], ["Al", 0.9782, 0.7427, 0.9971], ["Al", 0.7499, 0.4395, 0.6295], ["O", 0.2522, 0.0333, 0.9536], ["Al", 0.3753, 0.9343, 0.9752], ["Al", 0.2019, 0.8043, 0.1545], ["N", 0.7756, 0.2358, 0.9258], ["O", 0.7535, 0.1737, 0.3951], ["O", 0.6109, 0.5188, 0.6097], ["O", 0.6709, 0.1151, 0.6146], ["Hf", 0.7482, 0.3537, 0.0486], ["O", 0.573, 0.5044, 0.1159], ["Hf", 0.8595, 0.8572, 0.4996], ["O", 0.7168, 0.3179, 0.2217], ["Al", 0.2806, 0.1064, 0.558], ["Al", 0.3852, 0.3312, 0.7757], ["N", 0.6878, 0.4738, 0.9194], ["Hf", 0.0851, 0.7878, 0.7394], ["Hf", 0.442, 0.9226, 0.4501], ["O", 0.38, 0.8662, 0.8446], ["O", 0.5901, 0.7975, 0.1876], ["Al", 0.0345, 0.232, 0.644], ["O", 0.3969, 0.3672, 0.0462], ["Al", 0.0533, 0.432, 0.3915], ["Al", 0.9528, 0.273, 0.906], ["O", 0.9033, 0.167, 0.5752], ["Al", 0.6516, 0.3308, 0.84], ["N", 0.0637, 0.4594, 0.2252], ["Al", 0.8154, 0.558, 0.4278], ["O", 0.4648, 0.5942, 0.3032], ["N", 0.5479, 0.7571, 0.4634], ["N", 0.2588, 0.0073, 0.4314], ["O", 0.1169, 0.3108, 0.865], ["Al", 0.2469, 0.6272, 0.9994], ["O", 0.7139, 0.5828, 0.3193], ["O", 0.6487, 0.0426, 0.1982], ["Al", 0.2826, 0.0204, 0.267], ["O", 0.7121, 0.8746, 0.6156], ["O", 0.9036, 0.6136, 0.0501], ["O", 0.5691, 0.1557, 0.8147], ["N", 0.1503, 0.4977, 0.9854], ["Hf", 0.2317, 0.3267, 0.0046], ["N", 0.1418, 0.9589, 0.1876], ["O", 0.318, 0.2327, 0.8757], ["N", 0.9331, 0.3496, 0.0586], ["Al", 0.1468, 0.074, 0.0584], ["O", 0.4612, 0.7386, 0.6968], ["O", 0.5244, 0.9797, 0.0102], ["Al", 0.9471, 0.9994, 0.903], ["O", 0.2105, 0.4715, 0.3949], ["O", 0.9821, 0.2912, 0.3718], ["O", 0.5521, 0.3628, 0.4348], ["Al", 0.0079, 0.4954, 0.0812], ["O", 0.1289, 0.7391, 0.0427], ["Hf", 0.2526, 0.3872, 0.5581], ["Al", 0.4542, 0.2455, 0.3964], ["N", 0.7976, 0.0103, 0.8234], ["O", 0.061, 0.9172, 0.8369], ["N", 0.4443, 0.2888, 0.6408], ["N", 0.975, 0.5754, 0.4343]]}, "run_times": ["r²SCAN and HSE06 on the channel's crystal in our DFT code (8 atoms): 8 s on 16 vCPUs (Intel Xeon).", "melt and quench of the insulator on the channel with PET-MAD, 10 runs (293 atoms): 1,330 to 4,044 s each on 16 vCPUs (AMD EPYC).", "r²SCAN relaxation of the stack in our DFT code, 10 runs (389 atoms): 214 to 770 s each on 16 vCPUs (AMD EPYC, Intel Xeon).", "melt, quench and vibrations of the glass with PET-MAD, on its energy's gradient, 6 runs (122 atoms): 3,407 to 4,444 s each on 4 vCPUs (AMD EPYC).", "r²SCAN relaxation of the glass in our DFT code, 6 runs (122 atoms): 259 to 600 s each on 16 vCPUs (AMD EPYC, Intel Xeon).", "levels of the glass in our DFT code, once with HSE06 and twice with dielectric-dependent PBE0, 6 runs (122 atoms): 296 to 599 s each on 16 vCPUs (AMD EPYC, Intel Xeon)."]}